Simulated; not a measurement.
{"formula": "TbMoO4F", "space_group": "P2_1/c", "property": "band gap under pressure", "method": {"name": "r²SCAN, from cells of slightly less and more volume with the shape and atoms relaxed, at 0 K", "program": "our DFT code", "known_error": "In our tests of r²SCAN on nine mostly stiff crystals without moments, the gap's dE/d ln V was on average 1.0 eV from the measured one and its dE/dP 7 meV per GPa, though a soft crystal's error per GPa can be many times that; none of those tests used our PAW files with 4f in the core."}, "notes": ["With 4f held in the core, the band edges are those of the other electrons, and the real crystal may have a 4f level between them.", "The remaining notes are on the crystal's structure and ground state.", "Tb is calculated as trivalent, with its 4f electrons held in the core, so their moment and levels are left out. Its PAW file is pslibrary's, regenerated with an added f projector that was set by agreement with VASP.", "Tb's filled 4f level can really lie above the anions' bands, and narrow the gap greatly.", "The gap in r²SCAN is usually too narrow, unless a real 4f level lies inside it."], "caution": "Some of these results are doubtful; see the notes after them.", "structure": {"cell": {"a": 5.217, "b": 12.321, "c": 6.674, "beta": 113.07}, "sites": [["Tb", "4e", 0.1386, 0.0516, 0.3], ["Mo", "4e", 0.422, 0.1432, 0.8706], ["O", "4e", 0.1931, 0.0657, 0.9614], ["O", "4e", 0.264, 0.6535, 0.4079], ["O", "4e", 0.3079, 0.2242, 0.2935], ["O", "4e", 0.495, 0.0693, 0.6644], ["F", "4e", 0.0453, 0.5987, 0.9622]], "relaxed_in": "r²SCAN", "starting_structure": "a calculated one from the Materials Project"}, "values": {"gap_slope_with_pressure_meV_per_GPa": 5.0, "gap_slope_with_log_volume_eV": -0.46, "least_direct_gap_slope_with_log_volume_eV": -0.46, "hydrostatic_bulk_modulus_GPa": 91.6}, "ground_state": {"method": "r²SCAN", "program": "our DFT code", "energy_above_hull_meV_per_atom": 0, "band_gap_eV": 4.19, "magnetic_order_without_4f_moments": "none"}, "notes_on_the_results": {"notes": ["With 2% less and more volume (steps of 0.02 in ln V), and the shape and atoms relaxed, the pressure changes by +1.90 and −1.77 GPa, which is a bulk modulus of 91.6 GPa. Each 1% of volume changes a by 0.32%, b by 0.34% and c by 0.30%, and the angles too.", "The r²SCAN gap changes by +10 meV when squeezed and by −9 meV when stretched, so dE/d ln V is −0.46 eV and dE/dP is 5.0 meV per GPa.", "The least direct gap changes by +8 meV when squeezed and by −10 meV when stretched, so its dE/d ln V is −0.46 eV and its dE/dP is 5.1 meV per GPa.", "A slope of under 1 eV in the volume is within the method's error, so even its sign is unsure."]}, "run_times": {"this_property": ["Our DFT code, r²SCAN relaxation in a fixed cell, 7 runs (28 atoms, 96 k-points): from 28 s (6 steps) to 51 s (5 steps) on 16 vCPUs (AMD EPYC), summing to 4.7 min.", "Our DFT code, r²SCAN single point with band energies, 3 runs (28 atoms, 24 k-points, bands at 33 k-points): 11 to 13 s each on 16 vCPUs (AMD EPYC), summing to 35 s.", "Together these used 85 vCPU-minutes."]}}